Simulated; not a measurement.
{"fragment": "AlCl3", "formula": "AlCl3", "covered_by": "PF3*, 3 in the cell, or 3.3 a nm²", "face": "CoAl(110)", "about": "Part of a network of reactions for the thermal atomic layer deposition of CoAl on itself. The slab was cut from the crystal at rev-vdW-DF2's lattice (a = 2.839 Å), and is 6.2 Å thick, with its lowest 50% of atoms held and Al and Co outermost. It's the face that NiAl and RhAl have lowest in rev-vdW-DF2, and its surface energy is 5% above that of CoAl's own lowest, (210), at the middle of the film's range of chemical potentials. In rev-vdW-DF2's tests of this slab with Cl, CO and an adatom, a finer k-mesh than the energies' moved an energy of adsorption by up to 0.02 eV (0.8%), a wider cell (where the site was the same) by 0.006 eV (0.3%), and more held layers by 0.04 eV (1.9%), where the percentages are of those energies' mean size. The clean slab has no moment in rev-vdW-DF2, but r²SCAN+rVV10 has a magnetic state that is 41 meV an atom lower, which isn't used.", "method": "Plane-wave PAW DFT in our DFT code. rev-vdW-DF2 made the structures and vibrations, from starts that learned potentials proposed, and r²SCAN+rVV10, optB88-vdW and RPBE are single points on those structures. optB88-vdW is close kin to rev-vdW-DF2, so their agreement shows little. RPBE has no dispersion, so it binds large fragments too weakly, to the slab and to each other. A star marks what is adsorbed. Energies are electronic, with no zero-point energy unless they say so. PET-MAD ran with D3 dispersion. The slab is Al32Co32, with its lowest 32 atoms held, in a cell of 0.91 nm² by 25 Å, with a dipole correction. Its k-mesh is 2×2 shifted for structures and 3×3 shifted for energies, which are extrapolated from a Gaussian smearing of 0.2 eV. Each energy had a search for lower electronic states. rev-vdW-DF2's also tested for a magnet, and the other methods have spin only where it found one. In a bond or a structure the slab's atoms are marked (s) and the layer's (l), and z is from the slab's highest atom under the layer alone. Atoms count as bonded within 1.22 times the sum of their covalent radii plus 0.1 Å, and hollows of different stacking aren't told apart. Wavenumbers are with the slab held still, so by the reduced mass the stretch of a bond to one of its atoms is too low, by up to about half where that atom is much the lighter. The layer is held still too, so the stretch of a heavy atom's bond to one of its light atoms can be several times too low. The layer's copies are spectators, and whatever the equation names is added to them. Every structure has that same count, which stay whole on the slab but are arranged anew, and its energy is taken against the layer alone, as its own search arranged it, which needn't be the lowest way. What is added can squeeze the spectators into the rest of a small cell, which can cost more than on a wide face at this coverage. Only a metal atom that is added, bare or in a complex, may bond to spectators, and not if one of its ligands is their like. Any other bond to one counts as another species, and so as another step. Whether such a layer would form, or last at a process's temperature, isn't tested here.", "the_layer_alone_in_rev-vdW-DF2": {"copies_by_their_bonds": {"P to 1 Co": 3}}, "known_errors": ["Against 9 binding energies of H, O and small molecules on Ru, Rh and Ir, derived from measurements, the mean absolute error was 0.33 eV (29% of the mean size) in rev-vdW-DF2, 0.49 (43%) in r²SCAN+rVV10, 0.33 (29%) in optB88-vdW and 0.29 (25%) in RPBE. In rev-vdW-DF2, all of them were too strong. RPBE's error is mostly that of NH₃ and two alkanes, which it binds too weakly or not at all. In rev-vdW-DF2, 7 differences between them of over 0.2 eV (0.61 on average) were 25% off, and 100% had the right sign. So rev-vdW-DF2 missed our pass mark (0.2 eV and 25%, with differences under 50% off and 85% right in sign). Trends between faces are barely tested. No measured case had a halogen, a precursor or a large ligand, or was on Mo or a compound.", "In all 26 whole reactions that were checked against tabulated enthalpies (of metal halides, carbonyls and RuO₄), all four methods put the way from the gaseous precursor to the film too far uphill, by a mean 1.6 to 1.9 eV a molecule (47% to 57% of the mean size). Their spread doesn't show this error, and how it's shared among the steps is unknown.", "That check is of clean faces. Among spectators only two values were checked, water's binding among O on Ru and CO's barrier to burning among O on Rh (with 0.44 of a layer, against the measured 0.5), and the mean absolute error was 0.18 eV (20% of the mean size) in rev-vdW-DF2, 0.33 (37%) in r²SCAN+rVV10, 0.18 (21%) in optB88-vdW and 0.27 (30%) in RPBE. These are too few for a pass.", "A lower arrangement may exist. A fragment that is no step's reactant has seldom had such a start.", "Of 161 random states and tops on covered faces, a search twice as long from another seed found one lower by over 0.1 eV for 29 (18%), by 1.12 eV at most, and only a higher one for 25. It found one for 1 of the 2 that had none.", "In 14 random cases with no spin in the narrower cells, VASP's r²SCAN+rVV10 gave the saddles' heights over their two ends within 0.008 eV of this program's on average (1.0% of their mean size), and 0.04 eV at worst."], "search": "The learned potential PET-MAD relaxed 56 starts, and then 32 changes to the lowest. The starts brought the free molecule down onto the layer or into a hole in it, or took its poses from the clean face, so a lower form may lie behind a barrier. Some were set aside, as a spectator broke up (18 starts); it broke up (5 starts). Another learned potential relaxed the lowest again. DFT relaxed 5 of the proposed structures.", "reaction": "AlCl3(g) → AlCl3*", "its_energy_eV": {"covered": {"rev-vdW-DF2": -1.91, "r²SCAN+rVV10": -2.31, "optB88-vdW": -1.92, "RPBE": -0.24, "range": "2.07 eV, 130% of their mean size (0.40 eV without RPBE)", "signs": "agree"}, "clean": {"rev-vdW-DF2": -1.95, "r²SCAN+rVV10": -2.07, "optB88-vdW": -1.96, "RPBE": -0.97}}, "rise_from_the_clean_face_eV": {"rev-vdW-DF2": 0.04, "r²SCAN+rVV10": -0.23, "optB88-vdW": 0.04, "RPBE": 0.73, "range": "0.96 eV, 369% of their mean size (0.27 eV without RPBE)", "signs": "differ"}, "entrance": "PET-MAD pressed the molecule through the layer onto the slab and lifted it off in several ways, and DFT relaxed only the highest point of the lowest one or two, with the height of its centre held and springs that keep its bonds from stretching far, which can raise it. A point whose layer then moved by over 0.8 Å is passed over, so the easiest way in may be lower. It lay 4.7 Å from the slab, and at -0.41 eV against the free molecule in rev-vdW-DF2. So no clear barrier over the gas was seen, but the potential may hide one further in. The layer moved by up to 0.3 Å in that relaxation, so a point further in may lie higher.", "in_rev-vdW-DF2": {"bonded": "Al to 2 Al and 1 Co; Cl to 2 Al and 1 Co; Cl to 1 Co", "bonded_on_the_clean_face": "Al to 2 Al and 1 Co; Cl to 1 Al; Cl to 1 Co", "bonds_to_the_slab_Å": {"Al1–Co(s)": [2.28], "Al1–Al(s)": [2.98, 3.12], "Cl2–Co(s)": [2.5], "Cl2–Al(s)": [2.69, 2.79], "Cl3–Co(s)": [2.38]}, "own_bonds_Å": {"Al1–Cl2": 2.53, "Al1–Cl3": 2.29, "Al1–Cl4": 2.11}, "bader_charge_e": -0.1, "bader_charges_e": {"Al1": 2.08, "Cl2": -0.73, "Cl3": -0.69, "Cl4": -0.77}, "work_function_eV": {"the_layer_alone": 5.49, "with_it": 5.81}, "wavenumbers_cm-1": "59 67 94 100 114 137 144 178 208 243 334 537", "to_the_nearest_spectators_Å": ["Cl2–P(l) 3.28", "Cl2–P(l) 3.40", "Cl3–P(l) 3.58"], "structure_Å": "Al1 0.00 0.00 2.02; Cl2 -2.02 1.52 2.10; Cl3 -1.01 -2.03 2.32; Cl4 0.87 0.53 3.86; Al(s) -2.09 -0.01 -0.11; Al(s) -0.43 2.28 -0.07; Co(s) 0.39 0.01 -0.23; Co(s) -2.92 2.29 -0.10; Co(s) -1.26 -2.31 -0.04; P(l) -4.84 -0.13 2.02; P(l) -1.18 4.81 2.03; P(l) -3.14 -4.90 2.05"}, "doubts": ["Some of these results are doubtful; see the notes after them."], "notes_on_the_results": {"doubts": ["In rev-vdW-DF2 2 of 5 starts of AlCl3* on the clean face didn't stay as they were. The lowest of those became AlCl2* + Cl*, 0.40 eV below the given state, which may be short-lived.", "On PET-MAD 66 of 112 starts of AlCl3* on the clean face broke up, so it may split as it lands. Its state is only the lowest that stayed whole."]}, "run_times": ["a search for a fragment's layers with the learned potential PET-MAD (96 atoms): 2,030 s on 16 vCPUs (AMD EPYC).", "anneals by molecular dynamics, and relaxations with a learned potential, and not DFT (76 atoms): 91 s on one shared H100.", "relaxations with a learned potential, and not DFT, 2 runs (76 to 80 atoms): 1 s each on one shared H100.", "rev-vdW-DF2 relaxation of a slab in our DFT code, 10 runs (76 to 80 atoms): 34 to 268 s each on 16 vCPUs (AMD EPYC, Intel Xeon).", "rev-vdW-DF2 single point on a slab in our DFT code, with a search for lower electronic states, 5 runs (76 to 80 atoms): 20 to 1,668 s each on 16 vCPUs (AMD EPYC, Intel Xeon).", "a search for a fragment's poses with the learned potential PET-MAD (68 atoms): 570 s on 16 vCPUs (AMD EPYC).", "a search for a fragment's poses among spectators with the learned potential PET-MAD (80 atoms): 584 s on 16 vCPUs (AMD EPYC).", "r²SCAN+rVV10 single point on a slab in our DFT code, with a search for lower electronic states, 3 runs (76 to 80 atoms): 117 to 233 s each on 16 vCPUs (AMD EPYC, Intel Xeon).", "optB88-vdW single point on a slab in our DFT code, with a search for lower electronic states, 3 runs (76 to 80 atoms): 30 to 46 s each on 16 vCPUs (AMD EPYC).", "RPBE single point on a slab in our DFT code, with a search for lower electronic states, 3 runs (76 to 80 atoms): 28 to 54 s each on 16 vCPUs (AMD EPYC, Intel Xeon).", "rev-vdW-DF2 force constants of an adsorbate by finite differences in our DFT code (80 atoms): 395 s on 16 vCPUs (Intel Xeon).", "rev-vdW-DF2 relaxation with a molecule's height held in our DFT code, with the learned potential PET-MAD choosing the steps, 2 runs (80 atoms): 52 to 125 s each on 16 vCPUs (AMD EPYC, Intel Xeon)."]}